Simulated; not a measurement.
{"formula": "Tl2CaCeS4", "space_group": "P2/m", "property": "Bader charges", "method": {"name": "r²SCAN+rVV10, with Bader's analysis of the density", "program": "our DFT code", "known_error": "In our tests on over 100 crystals, our DFT code's and VASP's mean charges of an element differed by 0.01 e in the median, and by about 0.3 e at most, in perchlorates, where our DFT code's match a calculation with all the electrons."}, "notes": ["A Bader charge is not an oxidation state: in a salt it's usually smaller, and in an alloy it also counts how the atoms share the space.", "Our own script averages the atoms' charges, and gives any maximum of the density on a bond between two like atoms of a non-metal or metalloid to those atoms.", "The values leave out spin–orbit coupling.", "The remaining notes are on the crystal's structure and ground state.", "r²SCAN leaves the 4f electron of trivalent Ce at the Fermi level, which can make an insulator a metal. A partly filled 4f shell has several states in r²SCAN, and a calculation can end in one that is up to 0.1 eV per atom above the lowest.", "With spin–orbit coupling a gap in r²SCAN+rVV10 is usually too narrow, so it needn't be nearer the real one than the gap without."], "caution": "The crystal's structure or ground state is in some doubt; see the notes after the results.", "structure": {"cell": {"a": 6.985, "b": 4.111, "c": 7.736, "beta": 107.71}, "sites": [["Tl", "1a", 0, 0, 0], ["Tl", "1e", 0.5, 0.5, 0], ["Ca", "1f", 0, 0.5, 0.5], ["Ce", "1g", 0.5, 0, 0.5], ["S", "2m", 0.2481, 0, 0.7021], ["S", "2n", 0.275, 0.5, 0.2969]], "relaxed_in": "r²SCAN+rVV10", "starting_structure": "a calculated one from the Alexandria database"}, "values": {"mean_charges_e": {"Tl": 0.61, "Ca": 1.51, "Ce": 1.94, "S": -1.17}, "mean_basin_volumes_Å3": {"Tl": 29.9, "Ca": 13.4, "Ce": 18.6, "S": 29.9}}, "ground_state": {"method": "r²SCAN+rVV10", "program": "our DFT code", "energy_above_hull_meV_per_atom": 30, "magnetic_order": "none"}, "notes_on_the_results": {"notes": ["The remaining notes are on the crystal's structure and ground state.", "In r²SCAN+rVV10, a gap as narrow as this crystal's is often half the real one, or less.", "Its Ce comes out tetravalent, with no moment, which is doubtful in a compound without N, O, F or Cl: in our tests Ce was trivalent in all 30 such compounds that had a gap and a measured structure, though most of their formulas ask for that. So the real crystal, if it exists, may have moments on Ce, and then a narrower gap or none, whatever the method's usual error."]}, "run_times": {"this_property": ["Our DFT code, r²SCAN+rVV10 single point with Bader charges (8 atoms, 200 k-points): 1.8 min on 4 vCPUs (Intel Xeon)."]}}